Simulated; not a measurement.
{"formula": "Mg2Zr3PdPt2Al", "space_group": "Amm2", "property": "electric field gradients and quadrupole couplings", "method": {"name": "r²SCAN", "program": "our DFT code", "known_error": "These runs use's own PAW data, which differ from the ground state's."}, "notes": ["The gradients are for atoms at rest. Vzz is the tensor's principal value of largest size. A coupling is the size of eQVzz/h, for the isotope's tabulated quadrupole moment Q (Stone, IAEA, INDC(NDS)-0833, 2021). A site's number counts its element's sites in the structure's order.", "Spin–orbit coupling is left out, which can move the gradients at and beside Pt. In our tests it moved some heavy elements' by next to nothing, and Bi's in Bi₂Se₃ by over half.", "We haven't compared a gradient at Pt with measurement, so the known error doesn't cover it."], "values": {"sites": {"Mg": {"Vzz_1e21_V_per_m2": 0.37, "asymmetry": 0.48, "isotope": "25Mg", "quadrupole_coupling_size_MHz": 1.77, "highest_NQR_line_MHz": 0.509}, "Zr1": {"Vzz_1e21_V_per_m2": 7.14, "asymmetry": 0.05, "isotope": "91Zr", "quadrupole_coupling_size_MHz": 30.4, "highest_NQR_line_MHz": 9.12}, "Zr2": {"Vzz_1e21_V_per_m2": 5.25, "asymmetry": 0.42, "isotope": "91Zr", "quadrupole_coupling_size_MHz": 22.3, "highest_NQR_line_MHz": 6.49}, "Pd": {"Vzz_1e21_V_per_m2": 4.62, "asymmetry": 0.36, "isotope": "105Pd", "quadrupole_coupling_size_MHz": 73.8, "highest_NQR_line_MHz": 21.6}, "Pt": {"Vzz_1e21_V_per_m2": 33.5, "asymmetry": 0.19, "Vzz_axis": "along a"}, "Al": {"Vzz_1e21_V_per_m2": 0.57, "asymmetry": 0.73, "isotope": "27Al", "quadrupole_coupling_size_MHz": 2.03, "highest_NQR_line_MHz": 0.561}}}, "structure": {"cell": {"a": 3.624, "b": 12.619, "c": 7.294}, "sites": [["Mg", "4d", 0, 0.1246, 0], ["Zr", "2b", 0.5, 0, 0.2949], ["Zr", "4e", 0.5, 0.2047, 0.6665], ["Pd", "2b", 0.5, 0, 0.8519], ["Pt", "4d", 0, 0.1649, 0.3764], ["Al", "2a", 0, 0, 0.6161]], "relaxed_in": "r²SCAN", "starting_structure": "a calculated one from the Open Quantum Materials Database"}, "ground_state": {"method": "r²SCAN", "program": "our DFT code", "energy_above_hull_meV_per_atom": 19, "magnetic_order": "none"}, "notes_on_the_results": {"notes": ["By Löwdin's projections in our DFT code, Pt's d orbitals hold 8.95 electrons, and dxy + dx²−y² − (dxz + dyz)/2 − dz² is +0.01, with z along the axis of Vzz. These counts move charge from anions to cations, so they compare only between sites with like neighbours, and to about 0.03 electron. A positive imbalance makes Vzz more positive, but uneven p orbitals, which aren't counted, often outweigh it.", "The gradient at Pd and Pt is what is left of large parts that cancel. In our repeats of gradients over 0.3 × 10²¹ V/m² that passed our other checks, our DFT code's and VASP's sizes differed by over a quarter at 3 of 36 sites of Pd.", "At Mg, Zr1, Zr2, Pd and Al, a coarser mesh of k-points may change the gradient by up to a quarter, or by 0.04 × 10²¹ V/m² where it is small."]}, "run_times": {"this_property": ["Our DFT code, r²SCAN single point with electric field gradients (9 atoms, 2,783 k-points): 2.7 min on 4 vCPUs (Intel Xeon).", "Our DFT code, r²SCAN single point with electric field gradients on a coarser k-mesh as a check (9 atoms, 1,176 k-points): 1.7 min on 4 vCPUs (Intel Xeon).", "Our DFT code, r²SCAN single point (9 atoms, 540 k-points): 43 s on 4 vCPUs (AMD EPYC).", "Together these used 21 vCPU-minutes."]}}